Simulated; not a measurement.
{"formula": "BaHf(PO4)2", "space_group": "P-3", "property": "refractive index and optical absorption", "method": {"name": "r²SCAN by independent particles, moved to HSE06's gap, without excitons, local fields, phonons or spin–orbit coupling", "program": "dft", "known_error": "In our tests on 54 crystals with direct gaps over 1.2 eV, it missed the refractive index measured below the gap by 3% on average, while Abbe numbers were about a quarter too high, and absorption near the edge was often only half the measured."}, "notes": ["The onsets share the error of HSE06's gap. In our tests on 19 crystals other than halides to which it gave over 6 eV, HSE06 missed the measured gap, mostly an edge of absorption, by 0.65 eV on average, and was usually too narrow.", "The remaining notes are on the crystal's structure and ground state.", "The gap in r²SCAN is typically 20 to 30% too narrow, by our tests."], "caution": "Some of these results are doubtful; see the notes after them.", "values": {"refractive_index_at_long_wavelengths": 1.68, "electronic_permittivity": 2.82, "refractive_index_at_589_nm": 1.7, "refractive_index_at_589_nm_by_polarisation": {"across c": 1.69, "along c": 1.71}, "birefringence_at_long_wavelengths": 0.025, "birefringence_at_589_nm": 0.026, "abbe_number": 61, "onset_of_direct_absorption_at_1_per_μm_eV": 6.99, "onset_above_band_gap_eV": 0.06, "onset_of_direct_absorption_at_10_per_μm_eV": 7.16, "direct_absorption_at_589_nm_per_μm": 0, "efficiency_of_an_ideal_solar_cell_0.5_μm_thick_by_direct_absorption_percent": 0.0}, "structure": {"cell": {"a": 5.118, "c": 7.669}, "sites": [["Ba", "1a", 0, 0, 0], ["Hf", "1b", 0, 0, 0.5], ["P", "2d", "1/3", "2/3", 0.263], ["O", "2d", "1/3", "2/3", 0.0664], ["O", "6g", 0.0997, 0.3523, 0.3333]], "relaxed_in": "r²SCAN", "starting_structure": "a calculated one from the Alexandria database"}, "ground_state": {"method": "r²SCAN", "program": "dft", "energy_above_hull_meV_per_atom": 0, "magnetic_order": "none"}, "notes_on_the_results": {"notes": ["Every transition is moved up by 1.18 eV, which makes the least direct gap 6.99 eV, as in HSE06. The band gap in HSE06 is 6.94 eV, and without phonons nothing is absorbed between the two.", "The transition across r²SCAN's least direct gap, at Γ, is allowed: its Kane energy 2|p|²/m is 2.15 eV, as a mean over polarisations (3.2 across c and 0.00 along c). That is summed over the 2 transitions within about 0.03 eV of the lowest.", "Some polarisation reaches 1 per μm at 6.99 eV, and at 7.13 eV all of them do, a spread of 0.14 eV. By axis, it is first reached at 6.99 eV across c and 7.13 eV along c.", "Up to 14 eV, the mean ε₂, smoothed by 0.1 eV, has peaks of 3.2 at 7.8 eV, 3.2 at 9.7 eV, 3.3 at 11.6 eV and 3.3 at 12.3 eV.", "Spin–orbit coupling, which is left out, narrows the least direct gap by 0.07 eV, and may move the onsets by as much."]}, "run_times": {"this_property": ["HSE06 single point with band energies (12 atoms, 36 k-points, bands at 3 k-points): 17 s on 16 vCPUs (AMD EPYC).", "r²SCAN single point with independent-particle optics (12 atoms, 150 k-points, 75-point k-mesh for the optics, 97 bands, k·p interpolation between the k-points): 38 s on 4 vCPUs (AMD EPYC).", "r²SCAN single point with independent-particle optics (12 atoms, 150 k-points, 1 k-point for the optics, 36 empty bands): 14 s on 4 vCPUs (AMD EPYC).", "Together these used 8.0 vCPU-minutes."]}}